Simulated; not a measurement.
{"formula": "RbBH4", "space_group": "F-43m", "property": "the elastic constants, and the bulk, shear and Young's moduli, in a hybrid", "method": {"name": "small strains in a hybrid, starting from the crystal as relaxed in r²SCANh", "program": "dft", "run_in": "r²SCANh", "as_run": ["The DFT code strained the relaxed crystal in r²SCANh. Its stresses are corrected for a coarse k-mesh by runs of r²SCAN."], "in_general": "The crystal is strained slightly along each independent direction, in the hybrid that relaxed it and its own magnetic order. Each cell's atoms are relaxed on a coarse k-mesh, and r²SCAN's change of stress on a fine one corrects for that, except in a magnetic or correlated insulator, or where a strain nearly closes r²SCAN's gap. The moduli are Hill's means at 0 K. The DFT code relaxes the crystal and each strained cell's atoms, and gives the stresses. Our own scripts combine them and fit the constants.", "caveats": ["At room temperature it is cubic, with its BH₄ ions oriented at random. This is an ordered cubic model, in which they all have the same orientation."]}, "notes": ["The DFT code strained the relaxed crystal in r²SCANh. Its stresses are corrected for a coarse k-mesh by runs of r²SCAN."], "structure": {"cell": {"a": 6.931}, "sites": [["Rb", "4a", 0, 0, 0], ["B", "4b", 0.5, 0.5, 0.5], ["H", "16e", 0.398, 0.398, 0.398]], "relaxed_in": "r²SCANh", "starting_structure": "a calculated one from the Materials Project"}, "values": {"bulk_modulus_in_GPa": 14, "shear_modulus_in_GPa": 9, "Young's_modulus_in_GPa": 22}, "notes_on_the_results": {"notes": ["Elastic constants in GPa (atoms relaxed under strains of about 1%): C₁₁ = 34.4, C₁₂ = 4.0, C₄₄ = 5.9.", "A polycrystal, by Hill's mean: bulk modulus 14.2 GPa, shear modulus 8.7 GPa, Young's modulus 21.7 GPa, Poisson's ratio 0.24.", "Held at r²SCANh's lattice and not its own, and with its atoms relaxed, r²SCAN gives a bulk modulus of 14.4 GPa and a shear modulus of 8.8 GPa."]}, "run_times": {"this_calculation": ["r²SCAN relaxation in a fixed cell for the elastic constants, 3 runs (6 atoms, 6×6×6 k-mesh, 3 steps): 10 to 19 s each on 4 vCPUs (Intel Xeon), summing to 42 s.", "r²SCANh relaxation in a fixed cell for the elastic constants, 2 runs (6 atoms, 4×4×4 k-mesh, 3 steps): 7 to 8 s each on 16 vCPUs (AMD EPYC).", "r²SCAN single point for the elastic constants, 4 runs (6 atoms): from 4 s to 9 s (both of those: 4×4×4 k-mesh) on 4 vCPUs (Intel Xeon), summing to 26 s.", "Together these used 8.5 vCPU-minutes."]}}